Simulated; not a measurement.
{"material": "Re(0001) on TaN-ended Ta₂N(11−21) (ε-Fe₂N structure)", "family": "metal films on conducting carbides and nitrides", "design": {"metal": "Re(0001)", "substrate": "Ta2N(11-21):TaN"}, "interface": "Re(0001) on TaN-ended Ta₂N(11−21) (ε-Fe₂N structure)", "metal_structure": "hcp", "model": "A clean film on a clean face, at 0 K. It is strained to a common cell with at least six of its atoms to a layer, and never to a smaller one or a multiple of that, even where the two lattices match, so it usually meets the face at many different sites. The work of adhesion is the work to part them, or twice the metal's surface energy if that is less. The contact angle follows from it by the Young–Dupré equation.", "method": "r²SCAN+rVV10 with PAW at 450 eV, in the DFT code. The learned potential PET-MAD searched for the face's reconstruction and the film's placing, and DFT relaxed the lowest that it found, with the ceramic's lower half held and the film's outer layers rigid. There is no dipole correction. Each material's crystal and surface energy, and an insulator's band edges, were calculated once beforehand, and aren't among this design's timed runs.", "check_against_measurements": {"summary": "The work of adhesion was compared with published wetting, mostly read at second hand (Samsonov 1980, Xiao 1996, Nicholas 1998, Frage 2002, and others). Nearly all is of liquid drops, whose works were divided by 0.78, the median ratio of the liquids' measured tensions to the calculated surface energies. Only six pairs on these crystals were scored, too few for a verdict. Changes between Ag, Cu, Co and Ni on TiN were 0.89 J/m² off, against 1.68 for predicting none. The one change of substrate was 2.7 J/m² off, against a single doubtful angle for Co on ZrN, so the least change is supported only for a change of metal. On TiN and TiC, Ag, Cu, Co and Sn came out 0.5 to 1.2 J/m² too high. Pairs that reacted in the laboratory or were disputed were left out, though some are allowed here, such as Co on TiC. The angle was not scored, and the height is unchecked. Those six are all on the rock salt structure. Two that were found later, Cu on Mo₂C and Ag on Ti₂SnC, were missed by 0.1 and 0.2 J/m². The second was calculated to wet fully, so its value is just twice silver's surface energy. The other structures are unchecked, as are films of Sb, Bi and compounds.", "properties": {"work of adhesion": {"bar": "missed, with an error in a change of 1.30 J/m² where at most 0.45 was allowed, on 4 independent changes where 8 were needed", "least_change_taken_as_resolved": "1.5 J/m²"}}}, "warnings": ["This face's ending names its highest atoms, or an ionic crystal's highest cation, which needn't make up its whole outer plane."], "work_of_adhesion_J_per_m2": 4.71, "work_to_part_J_per_m2": 4.71, "work_to_part_before_sides_relax_J_per_m2": 5.57, "work_to_part_by_PET_MAD_J_per_m2": 4.56, "given_back_as_sides_relax_J_per_m2": {"film": 0.39, "ceramic": 0.47}, "contact_angle_degrees": 62, "metal_surface_energy_J_per_m2": 3.21, "ceramic_surface_energy_mean_of_both_faces_J_per_m2": 2.89, "first_layer_above_highest_ceramic_atom_angstrom": 2.22, "first_layer_to_nearest_ceramic_atom": {"Re–Ta": {"least_angstrom": 2.56, "mean_angstrom": 2.73, "film_atoms": 8, "film_atoms_near_the_least": 7, "near_means_within_angstrom": 0.35}, "Re–N": {"least_angstrom": 2.16, "mean_angstrom": 3.29, "film_atoms": 8, "film_atoms_near_the_least": 1, "near_means_within_angstrom": 0.35}}, "in_the_top_angstrom_of_a_cell_of_the_bare_face": "2 N and 6 Ta", "area_angstrom2": 51.1, "film_principal_strains": [0.0143, -0.0411], "angle_as_laid_between_film_shortest_in_plane_bond_and_face_shortest_repeat_degrees": 19.3, "k_mesh": [4, 4, 1], "crystals": ["Ta₂N is indexed in P-31m, with a = 5.279 Å, c = 4.921 Å, as DFT relaxed it. It started from the Materials Project's entry mp-1079438, which PET-MAD relaxed first."], "structure_relaxed_by_PET_MAD": {"cell_angstrom": [[7.217, 0.0, 0.0], [-1.424, 7.075, 0.0], [0.0, 0.0, 28.078]], "elements": ["Ta", "Ta", "Ta", "N", "Ta", "Ta", "Ta", "N", "N", "Ta", "Ta", "Ta", "N", "Ta", "Ta", "Ta", "N", "N", "Ta", "Ta", "Ta", "N", "Ta", "Ta", "Ta", "N", "N", "Ta", "Ta", "Ta", "N", "Ta", "Ta", "Ta", "N", "N", "Re", "Re", "Re", "Re", "Re", "Re", "Re", "Re", "Re", "Re", "Re", "Re", "Re", "Re", "Re", "Re", "Re", "Re", "Re", "Re", "Re", "Re", "Re", "Re", "Re", "Re", "Re", "Re", "Re", "Re", "Re", "Re"], "positions_angstrom": [[3.73, 2.763, 13.624], [1.535, 0.509, 13.553], [5.417, 5.27, 13.555], [0.345, 5.503, 13.419], [0.663, 3.42, 13.244], [2.493, 5.734, 13.307], [5.986, 1.075, 13.418], [5.741, 3.218, 13.218], [2.138, 2.164, 12.333], [0.3, 5.642, 11.265], [5.552, 3.295, 11.16], [3.659, 0.92, 11.327], [5.769, 1.17, 11.167], [4.564, 6.157, 10.942], [0.663, 1.409, 10.921], [2.642, 3.739, 10.915], [2.183, 0.195, 9.936], [6.03, 4.921, 9.894], [5.608, 1.317, 8.951], [2.253, 6.033, 8.95], [0.323, 3.676, 8.95], [2.437, 3.913, 8.749], [2.63, 1.798, 8.577], [4.566, 4.19, 8.512], [-0.744, 6.535, 8.568], [6.233, 2.823, 5.509], [4.171, 0.513, 7.636], [2.252, 4.109, 6.603], [0.334, 1.699, 6.528], [4.216, 6.408, 6.634], [-0.888, 6.657, 6.272], [-0.627, 4.531, 6.443], [1.23, 6.898, 6.319], [4.594, 2.221, 6.433], [2.696, 5.732, 5.5], [2.428, 1.993, 6.25], [7.833, 5.331, 15.602], [10.504, 6.24, 15.77], [7.54, 2.564, 15.813], [9.954, 3.651, 15.838], [5.331, 4.352, 16.019], [5.761, 7.063, 15.888], [9.795, 0.919, 15.913], [12.222, 1.774, 15.96], [6.952, 4.094, 18.045], [9.428, 5.016, 18.045], [6.566, 1.44, 18.13], [9.069, 2.338, 18.065], [11.572, 3.214, 18.163], [4.757, 5.867, 18.09], [7.302, 6.733, 18.052], [11.244, 0.55, 18.143], [7.896, 5.288, 20.353], [10.424, 6.173, 20.353], [7.528, 2.635, 20.353], [10.056, 3.52, 20.353], [5.368, 4.404, 20.353], [5.736, 7.057, 20.353], [9.688, 0.867, 20.353], [12.217, 1.751, 20.353], [6.931, 4.109, 22.578], [9.459, 4.994, 22.578], [6.563, 1.456, 22.578], [9.091, 2.341, 22.578], [11.619, 3.225, 22.578], [4.77, 5.878, 22.578], [7.299, 6.762, 22.578], [11.251, 0.572, 22.578]]}, "structure_relaxed_by_DFT": {"cell_angstrom": [[7.217, 0.0, 0.0], [-1.424, 7.075, 0.0], [0.0, 0.0, 28.078]], "elements": ["Ta", "Ta", "Ta", "N", "Ta", "Ta", "Ta", "N", "N", "Ta", "Ta", "Ta", "N", "Ta", "Ta", "Ta", "N", "N", "Ta", "Ta", "Ta", "N", "Ta", "Ta", "Ta", "N", "N", "Ta", "Ta", "Ta", "N", "Ta", "Ta", "Ta", "N", "N", "Re", "Re", "Re", "Re", "Re", "Re", "Re", "Re", "Re", "Re", "Re", "Re", "Re", "Re", "Re", "Re", "Re", "Re", "Re", "Re", "Re", "Re", "Re", "Re", "Re", "Re", "Re", "Re", "Re", "Re", "Re", "Re"], "positions_angstrom": [[3.698, 2.711, 13.614], [1.533, 0.519, 13.526], [5.414, 5.248, 13.554], [0.329, 5.506, 13.414], [0.631, 3.416, 13.246], [2.505, 5.762, 13.298], [5.981, 1.056, 13.399], [5.737, 3.194, 13.248], [2.117, 2.165, 12.286], [0.318, 5.638, 11.256], [5.55, 3.301, 11.172], [3.664, 0.924, 11.293], [5.765, 1.18, 11.16], [4.548, 6.14, 10.926], [0.646, 1.408, 10.916], [2.667, 3.734, 10.907], [2.164, 0.203, 9.932], [6.051, 4.938, 9.896], [5.608, 1.317, 8.951], [2.253, 6.033, 8.95], [0.323, 3.676, 8.95], [2.437, 3.913, 8.749], [2.63, 1.798, 8.577], [4.566, 4.19, 8.512], [-0.744, 6.535, 8.568], [6.233, 2.823, 5.509], [4.171, 0.513, 7.636], [2.252, 4.109, 6.603], [0.334, 1.699, 6.528], [4.216, 6.408, 6.634], [-0.888, 6.657, 6.272], [-0.627, 4.531, 6.443], [1.23, 6.898, 6.319], [4.594, 2.221, 6.433], [2.696, 5.732, 5.5], [2.428, 1.993, 6.25], [7.848, 5.286, 15.54], [10.551, 6.217, 15.763], [7.631, 2.513, 15.784], [10.003, 3.649, 15.816], [5.402, 4.318, 16.04], [5.789, 7.046, 15.89], [9.86, 0.864, 15.872], [12.261, 1.756, 15.957], [6.988, 4.045, 18.012], [9.47, 4.957, 17.974], [6.596, 1.398, 18.074], [9.107, 2.266, 18.026], [11.592, 3.154, 18.115], [4.788, 5.812, 18.062], [7.33, 6.678, 17.978], [11.284, 0.49, 18.076], [7.94, 5.253, 20.326], [10.468, 6.138, 20.326], [7.572, 2.6, 20.326], [10.1, 3.484, 20.326], [5.412, 4.369, 20.326], [5.78, 7.022, 20.326], [9.732, 0.831, 20.326], [12.26, 1.716, 20.326], [6.975, 4.074, 22.551], [9.503, 4.958, 22.551], [6.607, 1.421, 22.551], [9.135, 2.305, 22.551], [11.663, 3.19, 22.551], [4.814, 5.843, 22.551], [7.343, 6.727, 22.551], [11.295, 0.537, 22.551]]}, "run_times": ["search of a film's placings with PET-MAD (68 atoms): 61 s on 16 vCPUs (AMD EPYC).", "r²SCAN+rVV10 relaxation of a slab, 5 runs (32 to 68 atoms): 81 to 458 s each on 16 vCPUs (AMD EPYC, Intel Xeon)."]}